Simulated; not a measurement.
{"formula": "LiAlGeS4", "space_group": "I-4", "property": "refractive index and optical absorption", "method": {"name": "r²SCAN by independent particles, moved to HSE06's gap, without excitons, local fields, phonons or spin–orbit coupling", "program": "dft", "known_error": "In our tests on 54 crystals with direct gaps over 1.2 eV, it missed the refractive index measured below the gap by 3% on average, while Abbe numbers were about a quarter too high, and absorption near the edge was often only half the measured."}, "notes": ["The onsets share the error of HSE06's gap. In our tests on 150 semiconductors to which it gave 1 to 4 eV, HSE06 missed the measured gap by 0.3 eV on average, and was up to about 1 eV too narrow in ionic ones.", "Coordinates of k are in the reciprocal axes of the conventional cell.", "The remaining notes are on the crystal's structure and ground state.", "The gap in r²SCAN is typically 20 to 30% too narrow, by our tests."], "values": {"refractive_index_at_long_wavelengths": 2.17, "electronic_permittivity": 4.72, "refractive_index_at_589_nm": 2.25, "refractive_index_at_589_nm_by_polarisation": {"across c": 2.24, "along c": 2.27}, "birefringence_at_long_wavelengths": 0.014, "birefringence_at_589_nm": 0.022, "abbe_number": 21, "onset_of_direct_absorption_at_1_per_μm_eV": 4.28, "onset_above_band_gap_eV": 0.45, "onset_of_direct_absorption_at_10_per_μm_eV": 4.36, "direct_absorption_at_589_nm_per_μm": 0, "efficiency_of_an_ideal_solar_cell_0.5_μm_thick_by_direct_absorption_percent": 0.0}, "structure": {"cell": {"a": 5.556, "c": 9.741}, "sites": [["Li", "2a", 0, 0, 0], ["Al", "2c", 0, 0.5, 0.25], ["Ge", "2b", 0, 0, 0.5], ["S", "8g", 0.2281, 0.2351, 0.3684]], "relaxed_in": "r²SCAN", "starting_structure": "a calculated one, made by putting other elements into a structure from the Materials Project or the Crystallography Open Database and relaxing it with the learned potential PET-OMat"}, "ground_state": {"method": "r²SCAN", "program": "dft", "energy_above_hull_meV_per_atom": 17, "magnetic_order": "none"}, "notes_on_the_results": {"notes": ["Every transition is moved up by 0.80 eV, which makes the least direct gap 4.21 eV, as in HSE06. The band gap in HSE06 is 3.83 eV, and without phonons nothing is absorbed between the two.", "The transition across r²SCAN's least direct gap, at the zone-boundary point k = (0, 0, 1), is weak: its Kane energy 2|p|²/m is 0.17 eV, as a mean over polarisations (0.26 across c and 0.00 along c). That is summed over the 2 transitions within about 0.03 eV of the lowest. The first transition at that point whose mean Kane energy is 1 eV or more lies 1.07 eV higher.", "The polarisations' onsets lie close together: their spread, from where one reaches 1 per μm to where all do, is 0.02 eV.", "Up to 11 eV, the mean ε₂, smoothed by 0.1 eV, has peaks of 3.4 at 4.7 eV and 9.2 at 7.7 eV."]}, "run_times": {"this_property": ["HSE06 single point with band energies (7 atoms, 32 k-points, bands at 3 k-points): 5 s on 16 vCPUs (AMD EPYC).", "r²SCAN single point with independent-particle optics (7 atoms, 5×5×5 k-mesh, 51 bands, k·p interpolation between the k-points): 11 s on 4 vCPUs (AMD EPYC).", "r²SCAN single point with independent-particle optics (7 atoms, 5×5×5 k-mesh, 1 k-point for the optics, 14 empty bands): 11 s on 4 vCPUs (Intel Xeon).", "Together these used 2.8 vCPU-minutes."]}}